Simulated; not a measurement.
{"formula": "Ni14PdPt", "space_group": "Amm2", "property": "electric field gradients and quadrupole couplings", "method": {"name": "r²SCAN", "program": "our DFT code", "known_error": "These runs use our DFT code's usual PAW data, as the ground state did."}, "notes": ["The gradients are for atoms at rest. Vzz is the tensor's principal value of largest size. A coupling is the size of eQVzz/h, for the isotope's tabulated quadrupole moment Q (Stone, IAEA, INDC(NDS)-0833, 2021). A site's number counts its element's sites in the structure's order.", "Spin–orbit coupling is left out, which can move the gradients at and beside Pt. In our tests it moved some heavy elements' by next to nothing, and Bi's in Bi₂Se₃ by over half.", "We haven't compared a gradient at Pt with measurement, so the known error doesn't cover it.", "The gradients are those of the magnetic state, whose order, uneven filling of the orbitals or slight distortion can give a site a gradient or an asymmetry that the structure's symmetry forbids. Where it makes a site's atoms differ, the largest is given. An NQR line leaves out the hyperfine field of that order, which would split it.", "The remaining notes are on the crystal's structure and ground state.", "r²SCAN can give a metal moments that are too large, or that the real one lacks, and can choose the wrong order."], "caution": "Some of these results are doubtful; see the notes after them.", "structure": {"cell": {"a": 8.205, "b": 5.091, "c": 8.66}, "sites": [["Ni", "2a", 0, 0, -0.0002], ["Ni", "2a", 0, 0, 0.5], ["Ni", "4c", 0.243, 0, 0.1657], ["Ni", "4c", 0.2445, 0, 0.6656], ["Ni", "4d", 0, 0.2494, 0.7492], ["Ni", "4e", 0.5, 0.2499, 0.0863], ["Ni", "8f", 0.24, 0.2498, 0.9198], ["Pd", "2b", 0.5, 0, 0.3371], ["Pt", "2b", 0.5, 0, 0.8372]], "relaxed_in": "r²SCAN", "starting_structure": "a calculated one from the Alexandria database"}, "values": {"sites": {"Ni1": {"Vzz_1e21_V_per_m2": 0.5, "asymmetry": 0.2, "isotope": "61Ni", "quadrupole_coupling_size_MHz": 1.95, "highest_NQR_line_MHz": 0.98}, "Ni2": {"Vzz_1e21_V_per_m2": -0.88, "asymmetry": 0.46, "isotope": "61Ni", "quadrupole_coupling_size_MHz": 3.43, "highest_NQR_line_MHz": 1.78}, "Ni3": {"Vzz_1e21_V_per_m2": -2.03, "asymmetry": 0.2, "isotope": "61Ni", "quadrupole_coupling_size_MHz": 7.95, "highest_NQR_line_MHz": 4.0}, "Ni4": {"Vzz_1e21_V_per_m2": -1.46, "asymmetry": 0.9, "isotope": "61Ni", "quadrupole_coupling_size_MHz": 5.73, "highest_NQR_line_MHz": 3.22}, "Ni5": {"Vzz_1e21_V_per_m2": 0.34, "asymmetry": 0.96, "isotope": "61Ni", "quadrupole_coupling_size_MHz": 1.32, "highest_NQR_line_MHz": 0.755}, "Ni6": {"Vzz_1e21_V_per_m2": 1.4, "asymmetry": 0.86, "isotope": "61Ni", "quadrupole_coupling_size_MHz": 5.47, "highest_NQR_line_MHz": 3.05}, "Ni7": {"Vzz_1e21_V_per_m2": -1.65, "asymmetry": 0.89, "isotope": "61Ni", "quadrupole_coupling_size_MHz": 6.46, "highest_NQR_line_MHz": 3.63}, "Pd": {"Vzz_1e21_V_per_m2": -3.14, "asymmetry": 0.23, "isotope": "105Pd", "quadrupole_coupling_size_MHz": 50.2, "highest_NQR_line_MHz": 14.9}, "Pt": {"Vzz_1e21_V_per_m2": -3.23, "asymmetry": 0.42, "Vzz_axis": "along b (towards a neighbouring Pd)"}}}, "ground_state": {"method": "r²SCAN", "program": "our DFT code", "energy_above_hull_meV_per_atom": 46, "magnetic_order": "ferromagnetic"}, "notes_on_the_results": {"notes": ["At Pt, a coarser mesh of k-points changes the gradient by 16%.", "By Löwdin's projections in our DFT code, Pt's d orbitals hold 9.05 electrons, and dxy + dx²−y² − (dxz + dyz)/2 − dz² is +0.03, with z along the axis of Vzz. These counts move charge from anions to cations, so they compare only between sites with like neighbours, and to about 0.03 electron. A positive imbalance makes Vzz more positive, but uneven p orbitals, which aren't counted, often outweigh it.", "The gradient at Pd and Pt is what is left of large parts that cancel. In our repeats of gradients over 0.3 × 10²¹ V/m² that passed our other checks, our DFT code's and VASP's sizes differed by over a quarter at 3 of 36 sites of Pd.", "The gradient at Ni1, Ni2, Ni3, Ni4, Ni5, Ni6 and Ni7 is less sure than the known error says. In our repeats of gradients over 0.3 × 10²¹ V/m² that passed our other checks, our DFT code's and VASP's sizes differed by over a quarter at 17 of 48 sites of Ni, against 4% of the sites of most other elements.", "At Ni1, Ni2, Ni3, Ni4, Ni5, Ni6, Ni7 and Pd, a coarser mesh of k-points may change the gradient by up to a quarter, or by 0.04 × 10²¹ V/m² where it is small.", "Where the asymmetry is near 1, Vzz's sign and axis say little."]}, "run_times": {"this_property": ["Our DFT code, r²SCAN single point with electric field gradients (16 atoms, 1,024 k-points, spin-polarised): 3.5 min on 16 vCPUs (Intel Xeon).", "Our DFT code, r²SCAN single point with electric field gradients on a coarser k-mesh as a check (16 atoms, 500 k-points, spin-polarised): 3.5 min on 16 vCPUs (Intel Xeon).", "Our DFT code, r²SCAN single point (16 atoms, 1,200 k-points, spin-polarised): 4.7 min on 16 vCPUs (AMD EPYC).", "Together these used 3.1 vCPU-hours."]}}